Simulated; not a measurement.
{"formula": "LuSi", "space_group": "Cmcm", "property": "relaxed structure and ground state", "method": {"name": "RPBE", "program": "dft", "in_general": "The crystal is relaxed with density functional theory in a plane-wave PAW code, using RPBE, a GGA functional, with spin. DFT starts from a learned potential's guess (PET-MAD or PET-OMat) where that lies near the starting structure, and from the starting structure too where the guess goes far. A few collinear magnetic orders are tried wherever a moment survives, and the relaxation keeps the starting symmetry unless such an order lowers it. All this is at 0 K, for perfectly ordered crystals, without zero-point energy, spin–orbit coupling, a Hubbard U or long-range dispersion forces."}, "values": {"volume_Å3_per_atom": 20.54, "density_g_per_cm3": 8.21, "formation_energy_eV_per_atom": -0.753, "band_gap_eV": 0.0, "magnetic_order": "none"}, "structure": {"cell": {"a": 4.188, "b": 10.363, "c": 3.787}, "sites": [["Lu", "4c", 0, 0.1407, 0.25], ["Si", "4c", 0, 0.4212, 0.25]], "relaxed_in": "RPBE", "starting_structure": "a calculated one from the Materials Project", "before_relaxation": {"space_group": "Cmcm", "cell": {"a": 4.155, "b": 10.261, "c": 3.744}, "sites": [["Lu", "4c", 0, 0.1407, 0.25], ["Si", "4c", 0, 0.4216, 0.25]]}}, "notes_on_the_results": {"notes": ["Relaxed LuSi: space group Cmcm, 4 atoms in the primitive cell, 20.54 Å³ per atom, 8.21 g/cm³", "Neighbours: Lu has 7 Si (4 at 2.90, 1 at 2.91 and 2 at 3.09 Å) and 6 Lu (2 at 3.48 and 4 at 3.62 Å). Si has 2 Si at 2.50 Å (98° apart) and 7 Lu (4 at 2.90, 1 at 2.91 and 2 at 3.09 Å).", "Formation energy: −0.753 eV per atom, from hcp Lu (space group P6_3/mmc) and Si (space group Fd-3m).", "Magnetism: no moments. No lower state came from starting with parallel spins.", "Band gap (RPBE): none, so it is a metal. The density of states at the Fermi level, averaged over about 0.1 eV, is 0.47 per eV per atom."]}, "run_times": {"this_calculation": ["RPBE single point, 4 runs (4 atoms): from 3 s (120 k-points, spin-polarised) to 4 s (400 k-points, spin-polarised, light settings) on 4 vCPUs (AMD EPYC), summing to 14 s.", "RPBE relaxation (4 atoms, 480 k-points, 5 steps): 6 s on 4 vCPUs (AMD EPYC).", "RPBE relaxation (4 atoms, 2,688 k-points, 5 steps): 9 s on 16 vCPUs (AMD EPYC).", "RPBE single point with band energies (4 atoms, 576 k-points, bands at 415 k-points): 10 s on 4 vCPUs (AMD EPYC).", "Together these used 4.4 vCPU-minutes."]}}